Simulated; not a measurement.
{"formula": "YAg2F6", "space_group": "C2/m", "property": "electric field gradients and quadrupole couplings", "method": {"name": "r²SCAN", "program": "dft", "known_error": "In our tests on 74 crystals, none a known magnet or with a U, 83 quadrupole couplings lay typically 10% from the measured ones, but small ones can be far off, and in four salts with nearly degenerate d orbitals Fe's Mössbauer splittings were mostly 1.6 to 3 times too large."}, "notes": ["The gradients are for atoms at rest. Vzz is the tensor's principal value of largest size. A site's number counts its element's sites in the structure's order.", "The gradients are those of the magnetic state, whose order, uneven filling of the orbitals or slight distortion can give a site a gradient or an asymmetry that the structure's symmetry forbids. Where it makes a site's atoms differ, the largest is given.", "The remaining notes are on the crystal's structure and ground state.", "r²SCAN can choose the wrong magnetic order, or give one to a crystal that really has none."], "caution": "Some of these results are doubtful; see the notes after them.", "values": {"sites": {"Ag": {"Vzz_1e21_V_per_m2": -8.59, "asymmetry": 0.71, "Vzz_axis": "along b"}, "Y": {"Vzz_1e21_V_per_m2": -4.59, "asymmetry": 0.05}, "F1": {"Vzz_1e21_V_per_m2": 8.51, "asymmetry": 0.9}, "F2": {"Vzz_1e21_V_per_m2": -1.66, "asymmetry": 0.98}, "F3": {"Vzz_1e21_V_per_m2": -4.36, "asymmetry": 0.62}}}, "structure": {"cell": {"a": 12.171, "b": 3.944, "c": 7.149, "beta": 124.89}, "sites": [["Ag", "4i", 0.1753, 0, 0.6305], ["Y", "2a", 0, 0, 0], ["F", "4i", 0.0237, 0, 0.7069], ["F", "4i", 0.2035, 0, 0.3305], ["F", "4i", 0.3864, 0, 0.9633]], "relaxed_in": "r²SCAN", "starting_structure": "a calculated one from the Alexandria database"}, "ground_state": {"method": "r²SCAN", "program": "dft", "energy_above_hull_meV_per_atom": 95, "magnetic_order": "ferromagnetic", "kind_of_order_is_decided_in_this_method": false}, "notes_on_the_results": {"notes": ["By Löwdin's projections, Ag's d orbitals hold 9.64 electrons, and dxy + dx²−y² − (dxz + dyz)/2 − dz² is −0.31, with z along the axis of Vzz. These counts move charge from anions to cations, so they compare only between sites with like neighbours, and to about 0.03 electron. A positive imbalance makes Vzz more positive, but uneven p orbitals, which aren't counted, often outweigh it.", "Where the asymmetry is near 1, Vzz's sign and axis say little.", "The remaining notes are on the crystal's structure and ground state.", "The magnetic order is undecided, since the lowest states are too close to rank with confidence.", "The gap depends on the order: in r²SCAN and on the same k-points, another state, with opposed spins and no net moment, has a gap that is 0.09 eV wider.", "Without a U, the gap in r²SCAN of a compound with moments on an open d shell can be several times too narrow."]}, "run_times": {"this_property": ["r²SCAN single point with electric field gradients (9 atoms, 512 k-points, spin-polarised): 15 s on 16 vCPUs (AMD EPYC).", "r²SCAN single point (9 atoms, 512 k-points, spin-polarised): 29 s on 16 vCPUs (AMD EPYC).", "Together these used 12 vCPU-minutes."]}}